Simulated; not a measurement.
{"formula": "InAl7N8", "space_group": "Cm", "property": "a dopant's or impurity's charge states, levels and formation energy", "of": {"defect": "Bi on In's site"}, "series": ["Guests on In's site in InAl7N8 (Cm)", "Bi on In's site in different crystals"], "results": {"r²SCAN": {"method": {"name": "r²SCAN supercell at one k-point, searched from several starting structures in PBEsol, corrected for its size, and set against HSE06's band edges, with the energies of the states that are stable or nearly so from a larger supercell of 128 atoms", "program": "VASP 6.6.1 for the supercells and the alignment of the band edges, and our DFT code for the host's permittivities, gap in HSE06 and competing phases, with our own scripts for the search, the relaxations and the size correction", "known_error": "As it's run here, against 16 measured levels of s and p elements on a site (12 in Si or Ge), this method was 0.09 eV off on average, or 7% of the gap (34% at worst), where guessing mid-gap is 31% off. That passed our mark. It gave no value for 2 more. The tests of the method as it's run here weren't blind: the calculation, and our rules for which values count, were refined after results on those cases had been seen, though nothing was fitted to them. Formation energies were checked only for 8 interstitial 3d metals in Si, and were 0.43 eV (16%) from measured ones on average, and mostly too low.", "formation_energies": "They are VASP's, all lowered by 0.01 eV, which is our DFT code's difference from it on single points at a charge of +1, each with its own elements. That is because VASP's PAW files here are lighter."}, "values": {"host_band_gap_in_HSE06_eV": 4.53, "stable_charges": [2, 1, 0], "transition_levels": [{"charges": "+2/+1", "above_valence_band_eV": 1.89, "below_conduction_band_eV": 2.64}, {"charges": "+1/0", "above_valence_band_eV": 2.73, "below_conduction_band_eV": 1.81}], "formation_energy_with_fermi_level_at_valence_band_top_eV": {"+2": -0.28, "+1": 1.6, "0": 4.33, "-1": 9.05, "-2": 14.05}, "formation_energy_with_fermi_level_in_mid_gap_eV": 3.87, "growth_for_these_energies": {"chemical_potentials_from_elements_at_0_K_eV": {"Bi": -0.17, "In": 0.0}, "in_equilibrium_with": ["the phases into which the crystal would decompose, in its place", "elemental In", "solid InN from the Materials Project", "solid InBi from the Materials Project"]}, "unpaired_electrons": {"+2": 0, "+1": 1, "0": 0}}, "bader_charges": {"method": "Bader's partition of r²SCAN's density in our DFT code, on VASP's structures and spins, in units of e. They are usually much smaller than formal charges.", "by_the_cell's_charge": {"+2": {"guest": 1.9, "atom_that_it_replaces": 1.54, "nearest_neighbours": [{"element": "N", "count": 4, "mean_charge": -1.99, "in_the_perfect_crystal": -2.27}]}, "+1": {"guest": 1.63, "atom_that_it_replaces": 1.54, "nearest_neighbours": [{"element": "N", "count": 4, "mean_charge": -2.11, "in_the_perfect_crystal": -2.27}]}, "0": {"guest": 1.42, "atom_that_it_replaces": 1.54, "nearest_neighbours": [{"element": "N", "count": 4, "mean_charge": -2.24, "in_the_perfect_crystal": -2.27}]}}}, "second_code": {"method": "Our DFT code repeated the stable states in r²SCAN as single points on VASP's structures and spins, with its own PAW files and its own energies of the elements. It then searched each for a lower electronic state, with the spin free and the atoms held. The structures, the band edges, any change in a larger supercell and any hydrogen-like estimate are taken from the first calculation, so those aren't checked.", "levels_above_valence_band": {"(+2/+1)": {"VASP_eV": 1.89, "dft_eV": 1.96, "difference_as_percent_of_the_gap": 1.7}, "(+1/0)": {"VASP_eV": 2.73, "dft_eV": 2.76, "difference_as_percent_of_the_gap": 0.8}}, "formation_energy_from_the_elements_in_mid_gap": {"VASP_eV": 3.71, "dft_eV": 3.69, "difference_as_percent": -0.4}, "search_by_charge": {"+2": "It found no state more than 0.05 eV lower.", "+1": "It found no state more than 0.05 eV lower.", "0": "It found no state more than 0.05 eV lower."}}, "g0w0": {"method": "Our DFT code ran G₀W₀ from r²SCAN, without spin–orbit coupling, on the host's own cell, with a k-mesh of 3×3×3, and on the defect's closed shells, with the supercell's 64 sites and one k-point. A closed shell's quasiparticle gives the level with the atoms held, and our own code corrects that for the cell's size, taking its charge as a point. VASP's energy of the relaxation that follows is added where an electron leaves, and subtracted where one arrives. A level that takes several electrons at once is the mean of its steps. These levels weren't converged in the cell's size or checked against measurements, and a d or f level can depend strongly on the functional from which G₀W₀ starts.", "host's_gap_eV": 5.17, "levels": {"(+2/+1)": {"r²SCAN's_level_as_percent_of_HSE06's_gap": 42, "G₀W₀'s_level_above_its_valence_band_eV": 2.09, "as_percent_of_its_gap": 40, "steps": [{"from_charge": 2, "to_charge": 1, "G₀W₀'s_level_with_the_atoms_held_eV": 2.71, "r²SCAN's_relaxation_energy_eV": 0.63, "change_in_a_larger_supercell_eV": 0.01}]}, "(+1/0)": {"r²SCAN's_level_as_percent_of_HSE06's_gap": 60, "G₀W₀'s_level_above_its_valence_band_eV": 2.87, "as_percent_of_its_gap": 55, "steps": [{"from_charge": 0, "to_charge": 1, "G₀W₀'s_level_with_the_atoms_held_eV": 2.07, "r²SCAN's_relaxation_energy_eV": 0.77, "change_in_a_larger_supercell_eV": 0.03}]}}}}, "HSE06": {"method": {"name": "HSE06 supercell at one k-point, with the atoms relaxed from where r²SCAN left them after a search in PBEsol, and corrected for its size, with r²SCAN's changes of energy in a larger supercell of 128 atoms", "program": "Our DFT code, after the semilocal runs in VASP 6.6.1, with our own scripts for the search, the relaxations and the size correction", "known_error": "As it's run here, against 18 measured levels of s and p elements on a site (13 in Si or Ge), this method was 0.08 eV off on average, or 9% of the gap (36% at worst), and mostly too high, where guessing mid-gap is 32% off. That passed our mark. The tests of the method as it's run here weren't blind: the calculation, and our rules for which values count, were refined after results on those cases had been seen, though nothing was fitted to them."}, "values": {"host_band_gap_eV": 4.54, "stable_charges": [2, 1, 0], "transition_levels": [{"charges": "+2/+1", "above_valence_band_eV": 2.0, "below_conduction_band_eV": 2.54}, {"charges": "+1/0", "above_valence_band_eV": 2.69, "below_conduction_band_eV": 1.85}], "capture_of_a_carrier": {"charge_before": 2, "captures": "electron", "zero_phonon_line_eV": 2.54, "relaxation_energy_eV": 0.8, "mean_phonon_energy_meV": 87, "huang_rhys_factor": 9.2, "classical_barrier_to_nonradiative_capture_eV": 0.95, "emission_peak_if_radiative_eV": 1.74, "emission_width_at_300_K_eV": 0.64}}}, "DD-RSH-CAM": {"method": {"name": "DD-RSH-CAM supercell at one k-point, with the atoms relaxed from where r²SCAN left them after a search in PBEsol, and corrected for its size, with r²SCAN's changes of energy in a larger supercell of 128 atoms", "program": "Our DFT code, after the semilocal runs in VASP 6.6.1, with our own scripts for the search, the relaxations and the size correction", "known_error": "As it's run here, against 16 measured levels of s and p elements on a site (13 in Si or Ge), this method was 0.10 eV off on average, or 10% of the gap (42% at worst), and mostly too high, where guessing mid-gap is 31% off. That passed our mark. It gave no value for 2 more. The tests of the method as it's run here weren't blind: the calculation, and our rules for which values count, were refined after results on those cases had been seen, though nothing was fitted to them."}, "values": {"host_band_gap_eV": 5.22, "stable_charges": [2, 1, 0, -1], "transition_levels": [{"charges": "+2/+1", "above_valence_band_eV": 2.59, "below_conduction_band_eV": 2.62}, {"charges": "+1/0", "above_valence_band_eV": 3.31, "below_conduction_band_eV": 1.9}, {"charges": "0/-1", "above_valence_band_eV": 5.14, "below_conduction_band_eV": 0.07}], "capture_of_a_carrier": {"charge_before": 2, "captures": "electron", "zero_phonon_line_eV": 2.62, "relaxation_energy_eV": 0.82, "mean_phonon_energy_meV": 87, "huang_rhys_factor": 9.4, "classical_barrier_to_nonradiative_capture_eV": 0.99, "emission_peak_if_radiative_eV": 1.81, "emission_width_at_300_K_eV": 0.65}}}}, "formation_energy_from_the_elements_in_mid_gap": {"about": "The guest comes from its element at 0 K, and any atom that it replaces returns to its own, so no compound limits their chemical potentials. The Fermi level is in the middle of HSE06's gap, and each method has its own lowest charge there. The elements have r²SCAN's structures and magnetic orders in each method, but for weak moments and moves worth under 0.05 eV, and any change that r²SCAN found in a larger supercell is added in each. Unless it's noted otherwise, the r²SCAN and rev-vdW-DF2 values are VASP's, shifted by our DFT code's difference from it on single points in r²SCAN. The HSE06 value comes from the same code and supercells as its levels, with no dispersion forces. The rev-vdW-DF2 value comes from single points in VASP on r²SCAN's structures and spins, at each charge within 0.5 eV of the lowest in r²SCAN. HSE06's and rev-vdW-DF2's formation energies haven't been checked against measurements.", "r²SCAN": {"program": "VASP, shifted towards our DFT code", "charge": 1, "energy_eV": 3.69}, "HSE06": {"program": "our DFT code", "charge": 1, "energy_eV": 3.75, "by_charge_with_fermi_level_at_valence_band_top_eV": {"+2": -0.52, "+1": 1.48, "0": 4.16}}, "rev-vdW-DF2": {"program": "VASP, shifted towards our DFT code", "charge": 1, "energy_eV": 3.38}, "agreement": {"on_the_sign": "they agree", "spread_eV": 0.37, "spread_as_percent_of_the_mean_size": 10}}, "explaining_quantities": {"about": "These are for the first supercell, and the charges that came out stable, except those whose energy is only an estimate. Each functional relaxes from the last one's structure, and stops once it's predicted to gain under 8 meV more (16 in r²SCAN, after its first step), so distances may be a few hundredths of an Å off its own minimum, or still the last one's. One k-point can split bonds that should be equal, by as much as 6% for a soft centre in a narrow gap, and so a splitting of that size doesn't show a real distortion. A guest's move off its site may be false too. Orbitals are Kohn–Sham ones at the supercell's one k-point, which misses the band edges, and count from that functional's own valence-band top with no correction for the cell's charge, so they aren't transition levels. The nearest atoms needn't all be bonded.", "host_band_edges_on_r²SCAN's_structure_with_the_mean_potentials_aligned": {"r²SCAN": {"valence_band_top_eV": 0.0, "conduction_band_bottom_eV": 3.81}, "HSE06": {"valence_band_top_eV": -0.63, "conduction_band_bottom_eV": 3.9}}, "host_static_permittivity_in_r²SCAN_principal_values": [8.3, 8.3, 9.5], "r²SCAN": {"moments_and_shares": "within VASP's atomic spheres", "nearest_atoms_of_the_replaced_atom_Å": {"N": [2.08, 2.08, 2.09, 2.11]}, "by_charge": {"+2": {"nearest_atoms_Å": {"N": [2.1, 2.1, 2.11, 2.13]}, "guest_off_its_site_Å": 0.02, "largest_move_of_a_host_atom_Å": 0.07, "the_cell's_moment_μB": 0, "highest_filled_orbital": {"eV": -0.25, "percent_on_the_guest": 0}, "lowest_empty_orbital": {"eV": 2.06, "percent_on_the_guest": 23}}, "+1": {"nearest_atoms_Å": {"N": [2.16, 2.16, 2.19, 2.22]}, "guest_off_its_site_Å": 0.03, "largest_move_of_a_host_atom_Å": 0.13, "the_cell's_moment_μB": 1, "moment_on_the_guest_μB": 0.06, "highest_filled_orbital": {"eV": 1.64, "percent_on_the_guest": 21}, "lowest_empty_orbital": {"eV": 2.51, "percent_on_the_guest": 22}}, "0": {"nearest_atoms_Å": {"N": [2.2, 2.2, 2.23, 2.42]}, "guest_off_its_site_Å": 0.1, "largest_move_of_a_host_atom_Å": 0.4, "the_cell's_moment_μB": 0, "highest_filled_orbital": {"eV": 1.87, "percent_on_the_guest": 20}, "lowest_empty_orbital": {"eV": 4.54, "percent_on_the_guest": 48}}}}, "HSE06": {"moments_and_shares": "Hirshfeld's and Voronoi's, in our DFT code", "nearest_atoms_of_the_replaced_atom_Å": {"N": [2.08, 2.08, 2.08, 2.11]}, "by_charge": {"+2": {"nearest_atoms_Å": {"N": [2.05, 2.06, 2.06, 2.08]}, "guest_off_its_site_Å": 0.01, "largest_move_of_a_host_atom_Å": 0.06, "the_cell's_moment_μB": 0, "highest_filled_orbital": {"eV": -0.26, "percent_on_the_guest": 0}, "lowest_empty_orbital": {"eV": 3.3, "percent_on_the_guest": 23}}, "+1": {"nearest_atoms_Å": {"N": [2.12, 2.12, 2.15, 2.19]}, "guest_off_its_site_Å": 0.04, "largest_move_of_a_host_atom_Å": 0.11, "the_cell's_moment_μB": 1, "moment_on_the_guest_μB": 0.15, "highest_filled_orbital": {"eV": 2.06, "percent_on_the_guest": 21}, "lowest_empty_orbital": {"eV": 3.59, "percent_on_the_guest": 20}}, "0": {"nearest_atoms_Å": {"N": [2.17, 2.17, 2.2, 2.43]}, "guest_off_its_site_Å": 0.09, "largest_move_of_a_host_atom_Å": 0.41, "the_cell's_moment_μB": 0, "highest_filled_orbital": {"eV": 2.16, "percent_on_the_guest": 17}, "lowest_empty_orbital": {"eV": 5.36, "percent_on_the_guest": 26}}}}, "DD-RSH-CAM": {"moments_and_shares": "Hirshfeld's and Voronoi's, in our DFT code", "nearest_atoms_of_the_replaced_atom_Å": {"N": [2.08, 2.08, 2.08, 2.11]}, "by_charge": {"+2": {"nearest_atoms_Å": {"N": [2.05, 2.06, 2.06, 2.08]}, "guest_off_its_site_Å": 0.01, "largest_move_of_a_host_atom_Å": 0.06, "the_cell's_moment_μB": 0, "highest_filled_orbital": {"eV": -0.26, "percent_on_the_guest": 0}, "lowest_empty_orbital": {"eV": 4.34, "percent_on_the_guest": 23}}, "+1": {"nearest_atoms_Å": {"N": [2.12, 2.12, 2.15, 2.19]}, "guest_off_its_site_Å": 0.04, "largest_move_of_a_host_atom_Å": 0.1, "the_cell's_moment_μB": 1, "moment_on_the_guest_μB": 0.13, "highest_filled_orbital": {"eV": 2.19, "percent_on_the_guest": 22}, "lowest_empty_orbital": {"eV": 4.67, "percent_on_the_guest": 20}}, "0": {"nearest_atoms_Å": {"N": [2.17, 2.17, 2.2, 2.44]}, "guest_off_its_site_Å": 0.1, "largest_move_of_a_host_atom_Å": 0.43, "the_cell's_moment_μB": 0, "highest_filled_orbital": {"eV": 2.27, "percent_on_the_guest": 18}, "lowest_empty_orbital": {"eV": 6.13, "percent_on_the_guest": 15}}, "-1": {"nearest_atoms_Å": {"N": [2.2, 2.21, 2.39, 2.48]}, "guest_off_its_site_Å": 0.27, "largest_move_of_a_host_atom_Å": 0.58, "the_cell's_moment_μB": 1, "moment_on_the_guest_μB": 0.33, "highest_filled_orbital": {"eV": 3.79, "percent_on_the_guest": 31}, "lowest_empty_orbital": {"eV": 5.93, "percent_on_the_guest": 27}}}}}, "structure": {"host": {"relaxed_in": "r²SCAN", "relaxed_by": "our DFT code", "cell": {"a": 10.17, "b": 6.315, "c": 7.464, "beta": 132.77}, "sites": [["In", "2a", 0, 0, 0], ["Al", "2a", 0.0872, 0, 0.6678], ["Al", "2a", 0.5008, 0, 0.0076], ["Al", "2a", 0.5767, 0, 0.6676], ["Al", "4b", 0.2497, 0.2528, 0.5039], ["Al", "4b", 0.3373, 0.2498, 0.1753], ["N", "2a", 0.2086, 0, 0.0022], ["N", "2a", 0.277, 0, 0.6695], ["N", "2a", 0.6919, 0, 0.0059], ["N", "2a", 0.7506, 0, 0.6437], ["N", "4b", 0.0273, 0.2674, 0.1858], ["N", "4b", 0.439, 0.2528, 0.5054]], "starting_structure": "an ordered model of a disordered alloy, made by putting other elements into a structure from the Materials Project or the Crystallography Open Database and relaxing it with the learned potential PET-OMat"}, "defect_in_r²SCAN": {"supercell_vectors_Å": [[-5.07, 6.315, 5.478], [5.07, 6.315, -5.478], [-5.1, 6.315, -5.481]], "the_16_nearest_atoms_from_the_guest_by_charge_Å": {"+2": [["N", -0.66, -1.7, 1.03], ["N", -0.66, 1.71, 1.03], ["N", -0.72, 0.0, -1.98], ["N", 2.13, 0.0, 0.03], ["N", -3.12, 0.0, 0.04], ["Al", 0.01, -1.61, -2.75], ["Al", 0.01, 1.62, -2.75], ["Al", -2.6, -1.59, 0.98], ["Al", -2.6, 1.6, 0.98], ["Al", 2.58, -1.62, 1.0], ["Al", 0.0, -3.21, 0.02], ["Al", 2.62, 0.0, -1.87], ["Al", 2.58, 1.63, 1.0], ["Al", 0.0, 3.22, 0.02], ["Al", -2.68, 0.0, -1.83], ["Al", 0.02, -1.6, 2.82]], "+1": [["N", -0.71, 1.73, 1.08], ["N", -0.71, -1.72, 1.08], ["N", -0.81, 0.0, -2.03], ["N", 2.22, 0.0, 0.06], ["Al", -0.04, -1.59, -2.73], ["Al", -0.04, 1.59, -2.73], ["N", -3.17, 0.0, 0.06], ["Al", 2.6, 0.0, -1.82], ["Al", -0.04, -3.19, 0.07], ["Al", -0.04, 3.19, 0.07], ["Al", 2.57, 1.61, 1.02], ["Al", 2.57, -1.61, 1.02], ["Al", -2.61, -1.59, 1.01], ["Al", -2.61, 1.59, 1.01], ["Al", -0.02, 1.6, 2.83], ["Al", -0.02, -1.6, 2.83]], "0": [["N", -0.83, -1.73, 1.09], ["N", -0.83, 1.72, 1.09], ["N", -0.94, 0.0, -2.02], ["N", 2.42, 0.0, 0.05], ["Al", -0.14, 1.56, -2.71], ["Al", -0.14, -1.56, -2.71], ["Al", 2.56, 0.0, -1.81], ["Al", 2.53, 1.6, 1.01], ["Al", 2.53, -1.6, 1.01], ["Al", -0.14, -3.16, 0.08], ["Al", -0.14, 3.16, 0.08], ["Al", -0.12, 1.6, 2.81], ["Al", -0.12, -1.61, 2.81], ["Al", -2.71, 1.57, 1.0], ["Al", -2.71, -1.57, 1.0], ["N", -3.31, 0.0, 0.07]]}}}, "notes": {"on all the methods": ["Charges from +2 to −4 were calculated, in a supercell of 64 atoms whose images lie 9.8 Å apart. There, at one mean-value k-point, away from Γ, VASP relaxed 58 defect structures with PBEsol, and then, with r²SCAN, the best at each charge that the defect held. A relaxation stops, often at its first step in the second functional, once it is predicted to gain under 4 meV more in the first or 8 meV in the second (16 after its first step), and that gain is counted. One that runs out of steps may have up to 50 meV left. The size correction (after Kumagai and Oba) uses a static permittivity of 8.3 to 9.5 by axis. Of the structures in PBEsol, 24 began from random distortions, at charges of +2, +1, 0 and −1. Where PBEsol left other forms near the best there, the lowest few were relaxed in r²SCAN too. That stage found no clearly lower state that is counted.", "Spin–orbit coupling is left out, and could move a level in the 6p shell of Bi by half an eV or more, though hardly one in its 6s shell.", "Only the nearest neighbours are listed, so longer bonds may be left out.", "Every value leaves out spin–orbit coupling, which in r²SCAN hardly changes the host's gap.", "The host was relaxed with its symmetry kept. On a coarser k-mesh that both codes took, VASP's gap with the supercell's PAW files differs from our DFT code's in HSE06 by −0.011 eV (−0.2%), and in DD-RSH-CAM by −0.041 eV (−0.8%). The conduction-band bottom is set by our DFT code's gap, so depths below it from VASP's cells would change by as much against VASP's own.", "DD-RSH-CAM's share of exact exchange comes from the electronic permittivity in r²SCAN, and wasn't made self-consistent. Fitted to the screening in the random-phase approximation on r²SCAN's bands, its inverse range is 1.43 Å⁻¹.", "The search can still miss a lower structure. In 91 settled defects of a random sample, twelve further random starting structures at each charge that they held lowered the least energy at some Fermi level by over 0.1 eV in 11, in r²SCAN's first supercell. The median of those falls was 0.4 eV (17% of the gap), and the largest 1.9 eV. Counting unstable charges too, 27 of 424 states fell by over 0.1 eV. This record's values include no such further random structures.", "To scale any error here, 0.1 eV is 2.2% of this crystal's gap in HSE06. The tests and other runs of ours that the methods' notes cite mostly used earlier builds of the programs."], "on r²SCAN": ["Aligned by the mean electrostatic potential, HSE06's valence-band top lies 0.63 eV below r²SCAN's, and its conduction-band bottom 0.09 eV above r²SCAN's, whose gap is 3.81 eV with the supercell's settings. Unless it is said below, a deep level stays put while those edges move, so its depth changes by that edge's shift.", "With r²SCAN, VASP also relaxed the states that are stable or nearly so in a larger supercell, of 128 atoms whose images lie 12.0 Å apart, and corrected them likewise. That changed their energies by −0.04 eV at +2, −0.04 eV at +1, −0.01 eV at 0 and −0.01 eV at −1. The results include those changes, while the structures and the relaxation that follows a capture are the first cell's. Any other charge takes the change of the nearest one that was repeated. Counting from the valence-band top, the first cell alone gave (+2/+1) at 1.88 eV; (+1/0) at 2.70 eV.", "No negative state was found to be stable in the gap (though the crossing (0/−1) lies only 0.20 eV inside the conduction band).", "At a charge of +2, it has 4 N at 2.10 to 2.13 Å, where In had 4 N at 2.08 to 2.11 Å. At a charge of +1, with one unpaired electron and 80% of the atoms' spin on four N, it has 4 N at 2.16 to 2.22 Å, where In had 4 N at 2.08 to 2.11 Å. At a charge of 0, it has 4 N at 2.20 to 2.42 Å, where In had 4 N at 2.08 to 2.11 Å.", "By these energies the crystal can't form from N₂ at 1000 K and 1 bar (−1.03 eV for N), so, of the growths that its competing phases allow, the one that needs the least of that gas is taken, whether or not it is the best. These energies put the crystal 45 meV per atom above its competing phases of other formulas, so it is taken as level with them, which narrows the chemical potentials' range or fixes them.", "Of that relaxation, 0.23 eV is the correction for the cell's size, mostly for the ions' polarisation beyond it. The motion and its forces are only those within the cell. By the forces that set off that motion, the phonons' mean energy is 85 meV, and so the Huang–Rhys factor is 7.4. That makes the band 0.54 eV wide at half its height in the cold, and 0.57 eV at 300 K. The two states' parabolas cross 1.6 eV up, which is the classical barrier to capture without light. Any error in HSE06's gap passes into these energies. Stiff modes rule the phonons' mean energy, so the Huang–Rhys factor is a lower bound. In our tests of an earlier version of this method in GaN, emission peaks were 0.15 to 0.9 eV too low, or 4 to 26% of its gap.", "With the Fermi level at the valence-band top, the formation energy is 19.57 eV at a charge of −3 and 25.34 eV at −4. By these runs those charges are never stable, and in a larger cell the defect may not keep them.", "With the Fermi level less than 0.14 eV above the valence-band top its energy is below zero, so it would form until it had pushed the Fermi level back.", "HSE06 often makes so wide a gap too narrow, by a few tenths of an eV or, in the widest, by over 2 eV, so levels may lie further from one edge or both than is given, and one just inside the true gap may be missed. The edges' error also passes into the formation energies of charged states, and of those with a shallow or localised carrier.", "The chemical potentials rest on energies at 0 K in r²SCAN, by our DFT code, of the elements, the host and any competing phases, each relaxed within its symmetry and searched for lower magnetic states in small cells. Those phases were picked from lists of known and predicted crystals by earlier calculations and learned potentials' estimates, so one may have been missed. Unmeasured cells that seem to be only the host with a little of the guest weren't counted."], "on HSE06": ["Our DFT code then relaxed the perfect cell and seven of the defect's structures in HSE06, on the same lattice. The perfect cell's atoms moved by up to 0.01 Å, which gained 0.01 eV, and the defect's structures were given the same moves beforehand. The valence-band top and the gap of 4.54 eV are HSE06's by our DFT code for the crystal's own cell, whose atoms were relaxed likewise, but on a k-mesh and with its symmetry kept. That widened the gap by 0.01 eV.", "At each structure's end our DFT code searched for a lower electronic state, with the net spin free. The atoms were held in that search, so it can miss a state that is lower only once they have moved. For the states that count it found none more than 0.03 eV lower.", "With r²SCAN, VASP also relaxed the states that are stable or nearly so in a larger supercell, of 128 atoms whose images lie 12.0 Å apart, and corrected them likewise. That changed their energies by −0.04 eV at +2, −0.04 eV at +1, −0.01 eV at 0 and −0.01 eV at −1. HSE06 wasn't run in that cell, and its energies at those charges are given the same changes. Any other charge takes the change of the nearest one that was repeated.", "As the Fermi level rises through the gap, the defect's charge goes from +2 to +1, then 0. (+2/+1) lies 2.00 eV above the valence-band top and 2.54 eV below the conduction-band bottom. (+1/0) lies 2.69 eV above the valence-band top and 1.85 eV below the conduction-band bottom. No negative state was found to be stable in the gap (though the crossing (0/−1) lies only 0.09 eV inside the conduction band).", "Counting from the valence-band top, the study from r²SCAN's energies, in HSE06's gap of 4.53 eV on r²SCAN's structure, has (+2/+1) at 1.89 eV; (+1/0) at 2.73 eV.", "At a charge of +2, it has 4 N at 2.05 to 2.08 Å, where In had 4 N at 2.07 to 2.10 Å. At a charge of +1, with one unpaired electron and 82% of the atoms' spin on four N and one Bi, it has 4 N at 2.12 to 2.19 Å, where In had 4 N at 2.07 to 2.10 Å. At a charge of 0, it has 4 N at 2.17 to 2.43 Å, where In had 4 N at 2.07 to 2.10 Å.", "The defect's own relaxation in HSE06 gained 0.06 eV at +2, 0.01 eV at +1, 0.01 eV at 0, 0.01 eV at −1, 0.01 eV at −2, 0.01 eV at −3 and 0.01 eV at −4.", "At a charge of +2 the defect can capture an electron from the conduction-band bottom, which frees 2.54 eV. The atoms then move, by 1.1 amu^½ Å in mass-weighted distance, and give 0.80 eV to phonons, so the emission peaks at 1.74 eV. Of that relaxation, 0.23 eV is the correction for the cell's size, mostly for the ions' polarisation beyond it. The motion and its forces are only those within the cell. By the forces that set off that motion, the phonons' mean energy is 87 meV, and so the Huang–Rhys factor is 9.2. That makes the band 0.62 eV wide at half its height in the cold, and 0.64 eV at 300 K. The two states' parabolas cross 0.95 eV up, which is the classical barrier to capture without light. Any error in HSE06's gap passes into these energies. Stiff modes rule the phonons' mean energy, so the Huang–Rhys factor is a lower bound. This hybrid's light, as it's calculated here, wasn't checked against measurement.", "HSE06 often makes so wide a gap too narrow, by a few tenths of an eV or, in the widest, by over 2 eV, so levels may lie further from one edge or both than is given, and one just inside the true gap may be missed."], "on DD-RSH-CAM": ["Our DFT code then relaxed the perfect cell and eight of the defect's structures in DD-RSH-CAM, on the same lattice. The perfect cell's atoms moved by up to 0.01 Å, which gained 0.01 eV, and the defect's structures were given the same moves beforehand. The valence-band top and the gap of 5.22 eV are DD-RSH-CAM's by our DFT code for the crystal's own cell, whose atoms were relaxed likewise, but on a k-mesh and with its symmetry kept. That widened the gap by 0.01 eV. DD-RSH-CAM's share of exact exchange falls from 100% at short range to 22% at long range, which is the inverse of the crystal's electronic permittivity, and is half way between at 0.3 Å.", "At each structure's end our DFT code searched for a lower electronic state, with the net spin free. The atoms were held in that search, so it can miss a state that is lower only once they have moved. For the states that count it found none more than 0.03 eV lower.", "With r²SCAN, VASP also relaxed the states that are stable or nearly so in a larger supercell, of 128 atoms whose images lie 12.0 Å apart, and corrected them likewise. That changed their energies by −0.04 eV at +2, −0.04 eV at +1, −0.01 eV at 0 and −0.01 eV at −1. DD-RSH-CAM wasn't run in that cell, and its energies at those charges are given the same changes. Any other charge takes the change of the nearest one that was repeated.", "As the Fermi level rises through the gap, the defect's charge goes from +2 to +1, then 0, then −1. (+2/+1) lies 2.59 eV above the valence-band top and 2.62 eV below the conduction-band bottom. (+1/0) lies 3.31 eV above the valence-band top and 1.90 eV below the conduction-band bottom. (0/−1) lies 5.14 eV above the valence-band top and 0.07 eV below the conduction-band bottom.", "Counting from the valence-band top, the study from r²SCAN's energies, in HSE06's gap of 4.5 eV, has (+2/+1) at 1.89 eV; (+1/0) at 2.73 eV.", "At a charge of +2, it has 4 N at 2.05 to 2.08 Å, where In had 4 N at 2.07 to 2.11 Å. At a charge of +1, with one unpaired electron and 83% of the atoms' spin on four N and one Bi, it has 4 N at 2.12 to 2.19 Å, where In had 4 N at 2.07 to 2.11 Å. At a charge of 0, it has 4 N at 2.17 to 2.44 Å, where In had 4 N at 2.07 to 2.11 Å. At a charge of −1, with one unpaired electron and 50% of the atoms' spin on one Bi and one N, it has 4 N at 2.20 to 2.48 Å, where In had 4 N at 2.07 to 2.11 Å, and lies 0.3 Å off the site.", "The defect's own relaxation in DD-RSH-CAM gained 0.08 eV at +2, 0.01 eV at +1, 0.03 eV at 0, 0.02 eV at −1, 0.02 eV at −2, 0.01 eV at −3 and 0.01 eV at −4.", "At a charge of +2 the defect can capture an electron from the conduction-band bottom, which frees 2.62 eV. The atoms then move, by 1.1 amu^½ Å in mass-weighted distance, and give 0.82 eV to phonons, so the emission peaks at 1.81 eV. Of that relaxation, 0.23 eV is the correction for the cell's size, mostly for the ions' polarisation beyond it. The motion and its forces are only those within the cell. By the forces that set off that motion, the phonons' mean energy is 87 meV, and so the Huang–Rhys factor is 9.4. That makes the band 0.63 eV wide at half its height in the cold, and 0.65 eV at 300 K. The two states' parabolas cross 0.99 eV up, which is the classical barrier to capture without light. Any error in DD-RSH-CAM's gap passes into these energies. Stiff modes rule the phonons' mean energy, so the Huang–Rhys factor is a lower bound. This hybrid's light, as it's calculated here, wasn't checked against measurement.", "The level (0/−1) lies so near the conduction-band bottom that the charge −1 may not be stable."]}, "run_times": ["HSE06 single point, with a search for lower states, in our DFT code, 2 runs (64 atoms): 89 to 108 s each on 8 vCPUs (AMD EPYC).", "HSE06 relaxation, with a search for lower states, in our DFT code, 8 runs (64 atoms): 68 to 889 s each on 8 vCPUs (AMD EPYC, Intel Xeon).", "HSE06 band edges of the host in our DFT code (16 atoms): 20 s on 16 vCPUs (AMD EPYC).", "HSE06 relaxation of the host's own cell in our DFT code (16 atoms): 82 s on 8 vCPUs (Intel Xeon).", "HSE06 band edges of the host in our DFT code (16 atoms): 69 s on 8 vCPUs (Intel Xeon).", "DD-RSH-CAM single point, with a search for lower states, in our DFT code, 2 runs (64 atoms): 201 to 517 s each on 8 vCPUs (AMD EPYC, Intel Xeon).", "DD-RSH-CAM relaxation, with a search for lower states, in our DFT code, 9 runs (64 atoms): 85 to 757 s each on 8 vCPUs (AMD EPYC, Intel Xeon).", "DD-RSH-CAM band edges of the host in our DFT code (16 atoms): 29 s on 16 vCPUs (AMD EPYC).", "DD-RSH-CAM relaxation of the host's own cell in our DFT code (16 atoms): 123 s on 8 vCPUs (Intel Xeon).", "DD-RSH-CAM band edges of the host in our DFT code (16 atoms): 55 s on 8 vCPUs (Intel Xeon).", "HSE06 single point of a reference in our DFT code, 2 runs (1 to 2 atoms): 24 to 55 s each on 8 vCPUs (AMD EPYC, Intel Xeon).", "r²SCAN single point, with a search for lower states, in our DFT code, 4 runs (64 atoms): 17 to 127 s each on 8 vCPUs (AMD EPYC, Intel Xeon).", "r²SCAN single point of a reference in our DFT code, 2 runs (1 to 2 atoms): 5 to 7 s each on 8 vCPUs (AMD EPYC).", "G₀W₀ of the host in our DFT code (16 atoms): 14 s on 16 vCPUs (AMD EPYC).", "G₀W₀ of a doped supercell in our DFT code, 2 runs (64 atoms): 23 to 158 s each on 16 vCPUs (AMD EPYC, Intel Xeon)."]}